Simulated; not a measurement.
{"formula": "Na3Cd2AsO6", "space_group": "C2/m", "property": "point defect", "of": {"defect": "Mo on As's site"}, "method": {"name": "HSE06 supercell at one k-point, with the atoms held where r²SCAN left them after a search in PBEsol, and corrected for its size", "program": "VASP 6.6.1, with our DFT code for the band gap and the permittivities, and pydefect 0.10.1 for the correction"}, "notes": ["Charges from +1 to −1 were calculated, in a supercell of 72 atoms whose images lie 9.6 Å apart. There, at one mean-value k-point, away from Γ, VASP relaxed eleven defect structures with PBEsol, and then, with r²SCAN, the best at each charge that the defect held. A relaxation stops, often at its first step in the second functional, once it is predicted to gain under 4 meV more in the first or 8 meV in the second, and that gain is counted. One that runs out of steps may have up to 50 meV left. The size correction (after Kumagai and Oba) uses a static permittivity of 8.1 to 16.6 by axis.", "Where Mo has a partly filled d or f shell, its levels are less sure, since its structures and spins come from semilocal functionals, and a hybrid too can misplace such a shell.", "Only the nearest neighbours are listed, so longer bonds may be left out.", "The remaining notes are on the crystal's structure and ground state.", "The gap of an oxide of Zn, Cd, In or tetravalent Sn in r²SCAN is often half the real one."], "caution": "Some of these results are doubtful; see the notes after them.", "structure": {"cell": {"a": 5.585, "b": 9.633, "c": 5.664, "beta": 110.02}, "sites": [["Na", "2a", 0, 0, 0], ["Na", "4g", 0, 0.3356, 0], ["Cd", "4h", 0, 0.1672, 0.5], ["As", "2d", 0, 0.5, 0.5], ["O", "4i", 0.2926, 0, 0.6979], ["O", "8j", 0.2076, 0.3612, 0.7089]], "relaxed_in": "r²SCAN", "starting_structure": "a calculated one from the Open Quantum Materials Database"}, "values": {"host_band_gap_eV": 2.97, "stable_charges": [1, 0], "further_charges_may_be_stable": true, "transition_levels": [{"charges": "+1/0", "above_valence_band_eV": 1.96, "below_conduction_band_eV": 1.01}]}, "ground_state": {"method": "r²SCAN", "program": "our DFT code", "energy_above_hull_meV_per_atom": 96, "magnetic_order": "none"}, "notes_on_the_results": {"notes": ["VASP then ran HSE06 on two of the defect's structures and on the perfect cell, with the atoms held. Those are the states that were stable in r²SCAN or might become so, with any other spin that lay lowest in PBEsol but that neither of the two could hold, and the hybrid hasn't tested any other charge. The valence-band top is the perfect cell's highest level, moved by r²SCAN's step from its k-point to the true top, and the gap of 3.0 eV is HSE06's by our DFT code.", "As the Fermi level rises through the gap, the defect's charge goes from +1 to 0. (+1/0) lies 1.96 eV above the valence-band top and 1.01 eV below the conduction-band bottom. No negative state was found to be stable in the gap (but no starting structure put a second electron into the first one's distortion).", "Counting from the valence-band top, the study from r²SCAN's energies, in the same gap, has (+1/0) at 1.68 eV. That study's energy at a charge of 0 isn't plain r²SCAN's, whose self-interaction tends to spread a carrier. The trapped electron's energy is taken from its orbital, as calculated in the same structure without that carrier. Not all of that study's levels are settled.", "At a charge of +1, it has 6 O at 1.93 to 1.96 Å, where As had 6 O at 1.87 to 1.90 Å. At a charge of 0, with one unpaired electron and 83% of the atoms' spin on one Mo, it has 6 O at 1.91 to 2.04 Å, where As had 6 O at 1.87 to 1.90 Å.", "With self-interaction taken out, the study in r²SCAN traps an electron 1.29 eV from the conduction-band bottom, at a charge of 0. Methods can differ by half an eV or more on such a carrier, even on one structure.", "HSE06 often makes so wide a gap too narrow, by a few tenths of an eV or, in the widest, by over 2 eV, so levels may lie further from one edge or both than is given, and one just inside the true gap may be missed."], "on_the_method": {"known_error": "Twenty donors' levels were 0.13 eV from measured ones on average, but the eight deeper than 0.1 eV were 0.3 off and the worst 1.2."}}, "run_times": {"this_property": ["Our DFT code, r²SCAN single point (12 atoms, 4×4×4 k-mesh): 8 s on 4 vCPUs (Intel Xeon).", "Our DFT code, HSE06 single point with band energies (12 atoms, 4×4×4 k-mesh, bands at 2 k-points): 63 s on 16 vCPUs (Intel Xeon).", "Our DFT code, r²SCAN single point with band energies (12 atoms, 135 k-points, bands at 4 k-points): 12 s on 4 vCPUs (Intel Xeon).", "Our DFT code, r²SCAN DFPT Γ-point phonons, permittivity and Born charges with their ground state (12 atoms, 96 k-points, further k-points of its own for the field's response): 64 s on 16 vCPUs (Intel Xeon).", "pydefect, finite-size charge corrections, 19 runs: 2 to 4 s each on 4 vCPUs (AMD EPYC), summing to 54 s.", "Its runs, timed or not, include those on the perfect crystal, and the semilocal search for the defect's structures."]}}